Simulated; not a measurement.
{"formula": "AuSc5Se4", "space_group": "I4/m", "property": "electric field gradients and quadrupole couplings", "method": {"name": "r²SCAN", "program": "dft", "known_error": "These runs use's own PAW data, which differ from the ground state's."}, "notes": ["The gradients are for atoms at rest. Vzz is the tensor's principal value of largest size. A coupling is the size of eQVzz/h, for the isotope's tabulated quadrupole moment Q (Stone, IAEA, INDC(NDS)-0833, 2021). A site's number counts its element's sites in the structure's order.", "Spin–orbit coupling is left out, which can move the gradients at and beside Au. In our tests it moved some heavy elements' by next to nothing, and Bi's in Bi₂Se₃ by over half."], "caution": "Some of these results are doubtful; see the notes after them.", "values": {"sites": {"Au": {"Vzz_1e21_V_per_m2": -14.0, "asymmetry": 0.0, "Vzz_axis": "along c (towards a neighbouring Sc)", "isotope": "197Au", "quadrupole_coupling_size_MHz": 185, "highest_NQR_line_MHz": 92.4}, "Sc1": {"Vzz_1e21_V_per_m2": -4.68, "asymmetry": 0.0, "isotope": "45Sc", "quadrupole_coupling_size_MHz": 24.9, "highest_NQR_line_MHz": 5.34}, "Sc2": {"Vzz_1e21_V_per_m2": -2.48, "asymmetry": 0.15, "isotope": "45Sc", "quadrupole_coupling_size_MHz": 13.2, "highest_NQR_line_MHz": 2.82}, "Se": {"Vzz_1e21_V_per_m2": -2.13, "asymmetry": 0.38}}}, "structure": {"cell": {"a": 8.67, "c": 5.519}, "sites": [["Au", "2a", 0, 0, 0], ["Sc", "2b", 0, 0, 0.5], ["Sc", "8h", 0.099, 0.2953, 0], ["Se", "8h", 0.1971, 0.5968, 0]], "relaxed_in": "r²SCAN", "starting_structure": "a calculated one from the Alexandria database"}, "ground_state": {"method": "r²SCAN", "program": "dft", "energy_above_hull_meV_per_atom": 22, "magnetic_order": "none"}, "notes_on_the_results": {"notes": ["By Löwdin's projections in the DFT code, Au's d orbitals hold 9.54 electrons, and dxy + dx²−y² − (dxz + dyz)/2 − dz² is −0.02, with z along the axis of Vzz. These counts move charge from anions to cations, so they compare only between sites with like neighbours, and to about 0.03 electron. A positive imbalance makes Vzz more positive, but uneven p orbitals, which aren't counted, often outweigh it.", "The gradient at Au is less sure than the known error says. Those of linear gold(I) were 11 to 38% too small, and those of square-planar gold(III) up to 1.9 mm/s off, most of all where the measured one is near zero.", "At Sc1, Sc2 and Se, a coarser mesh of k-points may change the gradient by up to a quarter, or by 0.04 × 10²¹ V/m² where it is small."]}, "run_times": {"this_property": ["r²SCAN single point with electric field gradients (10 atoms, 2,048 k-points): 96 s on 4 vCPUs (Intel Xeon).", "r²SCAN single point with electric field gradients on a coarser k-mesh as a check (10 atoms, 1,215 k-points): 3.0 min on 4 vCPUs (Intel Xeon).", "r²SCAN single point (10 atoms, 500 k-points): 32 s on 4 vCPUs (AMD EPYC).", "Together these used 20 vCPU-minutes."]}}